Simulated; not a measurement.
{"formula": "Bi2FePd3O8", "space_group": "P-1", "property": "lattice thermal conductivity", "of": {"temperature_K": 600}, "method": {"name": "the phonons' Boltzmann equation with three-phonon, four-phonon and isotope scattering but none by electrons or spins, and wave-like tunnelling between branches, on forces from r²SCAN+U", "program": "The DFT code, phono3py 4.13 and FourPhonon 1.3, with our own scripts for the force constants", "known_error": "In our test on six metals, against the lattice's part in published calculations that have the electrons' scattering, three came within 15% and three were about 2 to 4 times too high, and four carbides and nitrides that we checked for their high values were 4 to 9 times too high."}, "notes": ["The crystal is taken as perfectly ordered, and any mixing of its elements on one kind of site, as in a solid solution, would usually lower the conductivity, and greatly if their masses differ widely.", "The conductivity is a mean over directions, for the perfect lattice as it is at 0 K, whether or not that survives to this temperature.", "The force constants were fitted to the forces in 142 randomly displaced supercells, without the long-range forces of Born charges, which need a gap.", "The forces are those of the ferromagnetic state that was calculated, at 0 K. Heat that the spins carry is left out, and so is their scattering of phonons. That scattering would lower the lattice's part, above all where the spins are disordered.", "The strongest bonds set the cubic forces' share, which says little of a loosely held atom.", "The carriers' medians are weighted by the heat that each mode carries, and that of the free path needn't be the product of the other two. These medians follow whichever modes still carry the heat, so more scattering can raise them.", "Branches are counted from the lowest at each wavevector.", "The phonons' mesh has 567 wavevectors, and a listed mode's share of the heat is that of all its equivalent wavevectors together. The modes nearest Γ also stand for the longer waves that the mesh misses, so their shares, and those of the lowest frequencies, depend on the mesh.", "Tunnelling between branches is in the conductivity, and is left out of the shares of the heat and of the medians.", "An element's sites are numbered in the order in which the structure lists them.", "The heat capacity and the diffusivity too are the vibrations' alone.", "The supercells' electrons are smeared by 0.2 eV, which weakens any anomaly that comes from the Fermi surface.", "Wavevectors q are in the reciprocal axes of the conventional cell.", "The vibrations are calculated without spin–orbit coupling, which can shift them with such heavy atoms.", "The remaining notes are on the crystal's structure and ground state.", "r²SCAN+U can choose the wrong magnetic order, or give one to a crystal that really has none."], "caution": "Some of these results are doubtful; see the notes after them.", "values": {"conductivity_W_per_m_K": 2.4, "conductivity_by_axis_W_per_m_K": {"a": 1.9, "b": 2.7, "c": 2.4}, "principal_conductivities_W_per_m_K": [1.8, 2.4, 3.0], "isotopically_pure_conductivity_W_per_m_K": 2.4, "conductivity_in_100_nm_grains_W_per_m_K": 2.0, "conductivity_by_axis_within_one_100_nm_grain_W_per_m_K": {"a": 1.5, "b": 2.1, "c": 1.9}, "frequency_below_which_heat_is_carried_in_100_nm_grains_cm-1": {"50%": 62, "90%": 255}, "percent_of_heat_by_the_lowest_three_branches_in_100_nm_grains": 58, "lattice_thermal_diffusivity_mm2_per_s": 0.78, "isochoric_heat_capacity_MJ_per_m3_K": 3.08, "heat_carriers": {"median_free_path_nm": 13, "median_speed_km_per_s": 2.2, "median_lifetime_ps": 5.9, "percent_of_heat_capacity_that_carries_half_the_heat": 0.8}, "frequency_below_which_heat_is_carried_cm-1": {"50%": 49, "90%": 222}, "percent_of_heat_by_frequency_cm-1": {"0 to 50": 52, "50 to 100": 20, "100 to 150": 10, "150 to 200": 7, "200 to 250": 3, "250 to 300": 1, "300 to 350": 2, "over 350": 5}, "percent_of_heat_by_branch": {"1": 19, "2": 30, "3": 18, "4": 3, "5": 1, "6": 2, "7 to 42": 27}, "modes_that_carry_the_most_heat": [{"branch": 3, "at": "q = (0, 1/9, −1/7)", "equivalent_wavevectors": 2, "frequency_cm-1": 38, "speed_km_per_s": 4.5, "lifetime_ps": 27, "percent_of_heat": 4.2}, {"branch": 2, "at": "q = (0, 1/9, −1/7)", "equivalent_wavevectors": 2, "frequency_cm-1": 20, "speed_km_per_s": 2.7, "lifetime_ps": 47, "percent_of_heat": 2.7}, {"branch": 2, "at": "q = (0, 1/9, 0)", "equivalent_wavevectors": 2, "frequency_cm-1": 23, "speed_km_per_s": 3.0, "lifetime_ps": 41, "percent_of_heat": 2.6}, {"branch": 2, "at": "q = (0, 0, 1/7)", "equivalent_wavevectors": 2, "frequency_cm-1": 25, "speed_km_per_s": 2.9, "lifetime_ps": 32, "percent_of_heat": 2.1}, {"branch": 2, "at": "q = (1/9, −1/9, 0)", "equivalent_wavevectors": 2, "frequency_cm-1": 21, "speed_km_per_s": 2.7, "lifetime_ps": 38, "percent_of_heat": 2.0}, {"branch": 3, "at": "q = (1/9, 0, 0)", "equivalent_wavevectors": 2, "frequency_cm-1": 32, "speed_km_per_s": 4.2, "lifetime_ps": 13, "percent_of_heat": 1.7}, {"branch": 1, "at": "q = (0, 1/9, 0)", "equivalent_wavevectors": 2, "frequency_cm-1": 20, "speed_km_per_s": 2.6, "lifetime_ps": 34, "percent_of_heat": 1.7}, {"branch": 3, "at": "q = (1/9, −1/9, 0)", "equivalent_wavevectors": 2, "frequency_cm-1": 34, "speed_km_per_s": 4.3, "lifetime_ps": 12, "percent_of_heat": 1.6}], "heat_capacity_weighted_anharmonic_linewidth_percent_of_frequency": 3.7, "cubic_forces_at_classical_thermal_displacements_percent_of_harmonic": 21, "four_phonon_percent_of_heat_carrying_phonons_scattering": 13, "tunnelling_percent_of_conductivity": 16}, "structure": {"cell": {"a": 5.561, "b": 6.051, "c": 6.466, "alpha": 114.38, "beta": 96.94, "gamma": 110.21}, "sites": [["Bi", "2i", 0.3568, 0.745, 0.6522], ["Fe", "1a", 0, 0, 0], ["Pd", "1b", 0, 0, 0.5], ["Pd", "1c", 0, 0.5, 0], ["Pd", "1e", 0.5, 0.5, 0], ["O", "2i", 0.0214, 0.3681, 0.2427], ["O", "2i", 0.1434, 0.8939, 0.2278], ["O", "2i", 0.3383, 0.3578, 0.6477], ["O", "2i", 0.3764, 0.1495, 0.9935]], "relaxed_in": "r²SCAN+U (U = 2.5 eV on Fe)", "starting_structure": "a guess, made by putting other elements into another crystal's structure, and relaxing or resizing it with learned potentials"}, "ground_state": {"method": "r²SCAN+U", "program": "dft", "energy_above_hull_meV_per_atom": 0, "magnetic_order": "ferromagnetic", "kind_of_order_is_decided_in_this_method": false}, "notes_on_the_results": {"notes": ["The direction of the lowest principal value lies 22° from a.", "In r²SCAN+U the crystal has no gap, or one of under 0.1 eV. Heat that electrons carry, which is most of a good metal's, is left out, and so is their scattering of phonons. In our test, InAs, InSb and black phosphorus, whose calculated gaps are under 0.1 eV, came within 13% of their measured conductivities. Cu, TiC and θ-TaN came within 15% of the lattice's part in published calculations that have that scattering, but W was 4 times as high. Al was about 2 to 3.5 times as high as published even without it. TiN, HfN, TaC and NbC, which were checked for their high values, were 4 to 9 times as high as published lattice parts.", "The conductivity would be 14% higher without four-phonon scattering, and unchanged in the relaxation-time approximation.", "Our own correction for the longest sound waves, which phono3py's mesh samples poorly, gives 12% of the conductivity.", "The grains' walls are taken to scatter every phonon. The conductivity in grains includes 0.40 W/(m K) of tunnelling, which was calculated again with the walls' scattering added to the modes' widths. The values by axis within one grain include tunnelling.", "Tunnelling isn't calculated again for the mean values without four-phonon scattering and with one isotope of each element, but is held at 0.39 W/(m K).", "By the fitted force constants, the lowest optical mode at Γ is 69 cm⁻¹, with 52% of its kinetic energy on Bi, 36% on Pd (15% on Pd3 and 11% on Pd2) and 11% on O; and the lowest mode of the waves that double the cell, at q = (0, 1/2, 1/2), is 46 cm⁻¹, with 93% of its kinetic energy on Bi. A mode can be low because its atoms are heavy, so these shares needn't show which atom is held most loosely.", "A separate calculation of its harmonic spectrum, by frozen waves, found no imaginary mode at its own wavevectors.", "The remaining notes are on the crystal's structure and ground state.", "The magnetic order is undecided, since the lowest states are too close to rank with confidence.", "The ground state's Fermi level lies about 0.7 eV below a gap of about 0.4 eV, with 1 hole between them for every 14 atoms.", "The crystal comes out as a metal with its U, which suits insulators: a U favours moments, and an order of charges or orbitals that would open a gap can be missed."]}, "run_times": {"this_property": ["Drawing of randomly displaced supercells: 2 s on 4 vCPUs (AMD EPYC).", "r²SCAN+U single point, 146 runs (spin-polarised): from 26 s (42 atoms, 36 k-points) to 3.0 min (70 atoms, 72 k-points) on 16 vCPUs, summing to 2.9 h.", "phono3py and FourPhonon, phonon Boltzmann transport with three-phonon scattering and randomly sampled four-phonon processes, after a fit of force constants to given forces (14 atoms, 567 three-phonon q-points): 9.3 min on 16 vCPUs (AMD EPYC).", "Together these used 49 vCPU-hours."]}}